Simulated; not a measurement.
{"formula": "LiN3", "space_group": "C2/m", "property": "the elastic constants, and the bulk, shear and Young's moduli", "method": {"name": "small strains, starting from the crystal as relaxed in PBEsol", "program": "our DFT code", "run_in": "PBEsol", "as_run": ["Our DFT code strained the relaxed crystal, in PBEsol."], "by_quantity": ["bulk modulus: PBEsol, Hill's mean"], "in_general": "The cell is strained slightly along each independent direction, its atoms are relaxed, and the elastic constants are read from the stresses, in the ground state's own method and magnetic order. The moduli are Hill's means for a dense polycrystal at 0 K. They say how a perfect crystal gives at first, and nothing of when it yields or breaks. Our DFT code, VASP or ABINIT gives the forces and stresses, and our own scripts fit the constants to them. Outside our DFT code they also relax the atoms, and they correct VASP's stress for its cutoff."}, "notes": ["Our DFT code strained the relaxed crystal, in PBEsol."], "caution": "Some of these results are doubtful; see the notes after them.", "structure": {"cell": {"a": 5.513, "b": 3.299, "c": 4.839, "beta": 104.92}, "sites": [["Li", "2a", 0, 0, 0], ["N", "2d", 0, 0.5, 0.5], ["N", "4i", 0.3842, 0, 0.259]], "relaxed_in": "PBEsol", "starting_structure": "a calculated one from the Materials Project"}, "values": {"bulk_modulus_in_GPa": 37, "shear_modulus_in_GPa": 17, "Young's_modulus_in_GPa": 44}, "notes_on_the_results": {"notes": ["Elastic constants in GPa (atoms relaxed under strains of about 1%, x along a and y in the plane of a and b): C₁₁ = 68.4, C₁₂ = 20.1, C₁₃ = 15.7, C₂₂ = 53.6, C₂₃ = 21.4, C₃₃ = 143, C₄₄ = 3.7, C₅₅ = 23.1, C₆₆ = 20.1, C₁₅ = 12.5, C₂₅ = 3.2, C₃₅ = 28.7, C₄₆ = −2.5.", "A polycrystal, by Hill's mean: bulk modulus 36.7 GPa, shear modulus 16.7 GPa, Young's modulus 43.5 GPa, Poisson's ratio 0.30. The crystal is so anisotropic that the mean is only a rough guide, since Reuss's and Voigt's bounds put the shear modulus between 10.2 and 23.2 GPa."]}, "run_times": {"this_calculation": ["Our DFT code, PBEsol relaxation in a fixed cell for the elastic constants, 9 runs (4 atoms, 405 k-points): from 4 s to 6 s (both of those: 4 steps) on 4 vCPUs (AMD EPYC), summing to 44 s."]}}